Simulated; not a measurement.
{"formula": "Ti2CrAg", "space_group": "P4/mmm", "property": "Bader charges", "method": {"name": "r²SCAN, with Bader's analysis of the density", "program": "our DFT code", "known_error": "In our tests on over 100 crystals, our DFT code's and VASP's mean charges of an element differed by 0.01 e in the median, and by about 0.3 e at most, in perchlorates, where our DFT code's match a calculation with all the electrons."}, "notes": ["A Bader charge is not an oxidation state: in a salt it's usually smaller, and in an alloy it also counts how the atoms share the space.", "Our own script averages the atoms' charges, and gives any maximum of the density on a bond between two like atoms of a non-metal or metalloid to those atoms.", "Electrons between the atoms, as in an electride, count as an atom's unless the density has a maximum there.", "The remaining notes are on the crystal's structure and ground state.", "r²SCAN puts the magnetic metals Cr, Fe and Co too low in energy beside many of their compounds, so one that has been made can seem unstable, most of all where that element is among its competing phases.", "r²SCAN can give a metal moments that are too large, or that the real one lacks, and can choose the wrong order."], "values": {"mean_charges_e": {"Ti": 0.97, "Cr": -0.98, "Ag": -0.95}, "mean_basin_volumes_Å3": {"Ti": 12.3, "Cr": 18.0, "Ag": 21.8}}, "structure": {"cell": {"a": 2.949, "c": 7.401}, "sites": [["Ti", "2g", 0, 0, 0.2239], ["Cr", "1c", 0.5, 0.5, 0], ["Ag", "1d", 0.5, 0.5, 0.5]], "relaxed_in": "r²SCAN", "starting_structure": "a calculated one from the Alexandria database"}, "ground_state": {"method": "r²SCAN", "program": "our DFT code", "energy_above_hull_meV_per_atom": 76, "magnetic_order": "ferrimagnetic"}, "run_times": {"this_property": ["Our DFT code, r²SCAN single point with Bader charges (4 atoms, 3,072 k-points, spin-polarised): 2.3 min on 4 vCPUs (Intel Xeon)."]}}